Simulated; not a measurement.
{"series": "TiBr4* → TiBr3* + Br* on C54-TiSi₂(111)", "what_changes": "the layer that covers the face", "about": "These values are gathered from the members' own records, and the series may have further members that aren't given here. A pair of members is compared in the methods that have both. The methods disagree on it if two put it in opposite orders, each by more than any stated margin, and it's otherwise too close to tell if one is within that margin. Signs are counted likewise. A percentage is null where the mean size is within the margin. Agreement between methods doesn't show that they're right.", "quantities": [{"quantity": "the top above the free molecule, in eV", "methods_and_checks": ["Plane-wave PAW DFT. rev-vdW-DF2 made the structures and vibrations, from starts that learned potentials proposed, and r²SCAN+rVV10, optB88-vdW and RPBE are single points on those structures. optB88-vdW is close kin to rev-vdW-DF2, so their agreement shows little. RPBE has no dispersion, so it binds large fragments too weakly, to the slab and to each other. A star marks what is adsorbed. Energies are electronic, with no zero-point energy unless they say so. PET-MAD ran with D3 dispersion. A covered cell keeps its whole layer, and no barrier to getting through that is counted. Against 15 barriers of small molecules on Ru, Rh, Ir and NiAl, derived from measurements (three are those of functionals that match molecular beams, one of them RPBE), the mean absolute error was 0.41 eV (46% of the mean size) in rev-vdW-DF2, 0.50 (55%) in r²SCAN+rVV10, 0.35 (39%) in optB88-vdW and 0.16 (18%) in RPBE. On average rev-vdW-DF2 put the 7 from the gas 0.56 eV (77%) too low, the 5 splittings on the surface 0.29 eV (31%) too low and the 3 recombinations 0.28 eV (22%) too high. In rev-vdW-DF2, 29 differences between them of over 0.2 eV (0.87 on average) were 58% off, and 86% had the right sign. So rev-vdW-DF2 missed our pass mark (0.2 eV and 25%, with differences under 50% off and 85% right in sign). RPBE met it. Trends between faces are barely tested. No measured case had a halogen, a precursor or a large ligand, or was on Mo or a silicide. That check is of clean faces. Among spectators only two values were checked, water's binding among O on Ru and CO's barrier to burning among O on Rh (with 0.44 of a layer, against the measured 0.5), and the mean absolute error was 0.18 eV (20% of the mean size) in rev-vdW-DF2, 0.33 (37%) in r²SCAN+rVV10, 0.18 (21%) in optB88-vdW and 0.27 (30%) in RPBE. These are too few for a pass."], "members": [{"member": "none", "rev-vdW-DF2": -0.77, "r²SCAN+rVV10": -0.71, "optB88-vdW": -0.75, "RPBE": 0.68}, {"member": "N(CH3)2*, 5 in the cell, or 3.7 a nm²", "note": "On the lowest proposed path DFT found no saddle, and its start relaxed straight to the products. Its own record lists doubts. ", "rev-vdW-DF2": 0.53, "r²SCAN+rVV10": 0.55, "optB88-vdW": 0.35, "RPBE": 2.75}, {"member": "I*, 8 in the cell, or 5.9 a nm²", "note": "On the lowest proposed path DFT couldn't converge this step's saddle, so the barrier is only an estimate, which may be too high or too low. Its own record lists doubts. ", "rev-vdW-DF2": -0.19, "r²SCAN+rVV10": -0.2, "optB88-vdW": -0.38, "RPBE": 1.04}, {"member": "Br*, 12 in the cell, or 8.8 a nm²", "note": "The reactants are still whole on both sides of this saddle, so it only changes how they're bound. Its own record lists doubts. ", "rev-vdW-DF2": 2.22, "r²SCAN+rVV10": 2.31, "optB88-vdW": 2.16, "RPBE": 4.11}, {"member": "CH3*, 12 in the cell, or 8.8 a nm²", "note": "Its own record lists doubts. ", "rev-vdW-DF2": 0.98, "r²SCAN+rVV10": 0.81, "optB88-vdW": 0.88, "RPBE": 2.49}, {"member": "Si*, 12 in the cell, or 8.8 a nm²", "note": "Its own record lists doubts.", "rev-vdW-DF2": -0.38, "r²SCAN+rVV10": -0.4, "optB88-vdW": -0.48, "RPBE": 0.83}, {"member": "Cl*, 14 in the cell, or 10.3 a nm²", "note": "Its own record lists doubts. ", "r²SCAN+rVV10": 0.61, "optB88-vdW": 0.41, "RPBE": 2.07}, {"member": "H*, 24 in the cell, or 17.6 a nm²", "note": "Its own record lists doubts. ", "rev-vdW-DF2": 0.31, "r²SCAN+rVV10": 0.2, "optB88-vdW": 0.22, "RPBE": 1.54}, {"member": "Ti*, 24 in the cell, or 17.6 a nm²", "note": "Its own record lists doubts.", "rev-vdW-DF2": -5.86, "r²SCAN+rVV10": -6.13, "optB88-vdW": -5.9, "RPBE": -4.16}]}]}